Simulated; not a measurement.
{"material": "amorphous SiO₂/largely crystalline HfO₂ with an oxide layer of 50% Dy and 50% Zr, at 3.6×10¹⁴ cations/cm²", "family": "thinner and thicker dipole layers between amorphous silica and largely crystalline hafnia", "design": {"dopant": "Dy", "codopant": "Zr", "share": 50, "cations": 4}, "added_cations_1e14_per_cm2": {"Dy": 1.81, "Zr": 1.81}, "method": "Learned potentials made this structure. NEP89 quenched the two films, and PET-MAD relaxed them, and then, with every mass set to 25 u, melted the middle of the stack at 5000 K, held it at 3200 K for 4.5 ps, cooled it to 1400 K in 9 ps and then to 100 K, and relaxed it. r²SCAN in our DFT code at 500 eV (PAW, Γ point, dipole correction) then relaxed it for up to 12 steps, towards 0.12 eV/Å. Atoms tagged 0 stayed where the potentials put them, and those tagged 2 moved as one body. The undoped stacks' and crystalline oxides' values were calculated beforehand in our DFT code, with the same PAW files. A threshold shift is the vacuum step of a blank, which is the same stack with a layer of HfO₂, less this stack's. The learned potential is poor for open 4f shells, so it melted Y in place of Dy, and only the DFT relaxation tells the two apart. There Dy is trivalent, with its 4f electrons held in the core, so their levels are left out of the gap. The blank's layer has as many cations as this one. What HSE06 adds to the blank is taken from a blank with eight. No cell was tested for whether bonds still join the silica to the hafnia.", "check_against_measurements": "At this dose the method failed its check. With La, Al and Y, mean shifts from the blank were 0.165 V off, where predicting no shift gives 0.166, though the three came out in the measured order. From the stack with no layer, which wasn't the check's zero, they were 0.05 V off. The measured values were interpolated or scaled from other doses, and the other elements and quantities are unchecked at this one. Measured with Dy alone, in other stacks: about −0.25 V from a 1 nm cap, of which an unknown share reached the interface (Van Elshocht et al., Journal of Vacuum Science and Technology B 27, 209, 2009). No measured shift was compared for Zr.", "limits": "There is no silicon channel, gate metal or fixed charge, and the layer was put at the interface by hand. The potentials have no explicit long-range electrostatics. PET-MAD's energies favour large dipoles more than r²SCAN's do, so it probably exaggerates differences between layers. The slab's free faces can set its gap. The melt's height is fixed by an assumed volume for each oxide, which the added thickness mostly repeats.", "note": "This is one small glass. Its step scatters from glass to glass by 0.6 to 1.2 V, depending on the layer, so only the mean of many is a prediction. A state's shares are as our DFT code divides it among the atoms, and another division would give other shares.", "caution": "Some of these results are doubtful; see the notes after them.", "zero_of_the_shifts": "The blank only adds HfO₂ to HfO₂, which should shift nothing, yet its vacuum step lies 0.21 ± 0.05 V from that of the stack with no layer, for an unknown cause. So the zero of these shifts is unsure by about that much, and those from the blank were mostly more negative than the measured ones. This layer's mean shift is negative from the blank and positive from the stack with no layer, so the calculation doesn't show which way it moves a threshold.", "threshold_shift_of_all_cells_V": {"mean": -0.064, "standard_error": 0.065, "cells": 128, "mean_from_the_stack_with_no_layer": 0.15}, "r2SCAN": {"vacuum_step_hafnia_less_silica_eV": -1.748, "slab_gap_eV": 4.344, "highest_filled_state_shares": {"O": 0.95, "Si": 0.02, "Hf": 0.01, "Zr": 0.01, "Dy": 0.02}, "lowest_empty_state_shares": {"O": 0.37, "Si": 0.0, "Hf": 0.43, "Zr": 0.2, "Dy": 0.0}, "threshold_shift_V": 0.346, "largest_force_left_eV_per_angstrom": 0.604, "dopants": {"Dy": {"effective_coordination_number": 5.82, "oxygen_bond_angstrom": 2.276, "share_of_its_oxygens_on_Si": 0.1, "share_of_its_oxygens_on_Hf": 0.9}, "Zr": {"effective_coordination_number": 4.07, "oxygen_bond_angstrom": 2.019, "share_of_its_oxygens_on_Si": 0.57, "share_of_its_oxygens_on_Hf": 0.43}}, "Si_O_Si_bridges": 43, "oxygens_on_one_Si": 10, "O_O_bonds": 0}, "structure_from_the_learned_potentials": {"cell_angstrom": [10.5, 10.5, 28.0], "elements": "O O O Si O Si Si Si Si O O O Si O O Si O O Si O Si O O Si O Si O Si O Si O O O O O Si O O Si O Si O O O O O O Si O O O O O O O Si O Si Si Si Si O Si O O O O O Si O O O O Hf O Hf Hf O O O O O O O O O Hf Hf O O O Hf O Hf O O O O Hf O Hf O O O Hf O Hf Hf O O O O Hf Hf Hf O Hf Hf O Hf O O O Hf Hf Hf O O O Hf O Hf O O O O O O O O Hf O O O Zr O O O O Dy O O O Zr Dy", "tags": "10100111100101111100001100001000111111010101001000010001111010110101010022122122122221112121112222212211211121221221111211112212122111212111122211111111111", "positions_angstrom": [[2.691, 5.374, 10.434], [8.64, 5.703, 7.608], [2.222, 9.774, 9.218], [5.654, 4.928, 6.798], [6.681, 10.021, 8.907], [5.322, 0.311, 8.598], [2.424, 6.144, 11.868], [5.02, 7.424, 11.298], [1.606, 4.812, 9.351], [6.353, 4.644, 8.244], [8.553, 8.902, 7.49], [1.869, 5.343, 13.212], [1.719, 0.686, 8.589], [4.454, 4.137, 13.237], [8.606, 6.334, 12.042], [10.119, 2.586, 13.818], [4.441, 9.641, 7.879], [10.43, 2.267, 12.188], [2.967, 1.622, 6.02], [2.766, 3.223, 5.709], [8.082, 9.222, 8.987], [2.188, 3.916, 8.078], [8.036, 8.355, 10.368], [1.088, 2.461, 11.081], [8.873, 7.211, 5.461], [7.969, 4.474, 8.455], [9.904, 9.843, 5.449], [2.728, 4.519, 6.662], [6.282, 2.437, 13.894], [0.227, 0.651, 5.99], [0.451, 7.987, 6.83], [4.494, 1.259, 5.526], [7.002, 4.409, 12.374], [8.988, 10.417, 9.777], [8.178, 4.696, 10.027], [3.43, 8.772, 8.812], [1.136, 1.446, 9.855], [7.137, 0.086, 11.862], [8.563, 2.838, 6.067], [2.687, 2.275, 11.677], [8.208, 5.837, 6.037], [4.401, 0.842, 9.844], [2.876, 1.287, 7.614], [5.34, 2.658, 11.358], [8.455, 3.114, 7.681], [5.592, 3.574, 5.933], [3.863, 6.774, 12.216], [9.53, 8.482, 6.276], [0.432, 0.506, 7.605], [6.58, 5.996, 5.99], [1.726, 0.815, 5.328], [5.705, 8.512, 12.269], [4.114, 5.325, 6.924], [0.811, 6.047, 8.616], [7.326, 1.817, 5.652], [8.42, 9.853, 11.203], [4.477, 0.405, 12.388], [4.174, 1.552, 11.277], [5.841, 10.046, 12.722], [1.43, 6.865, 7.364], [5.794, 3.433, 12.718], [1.761, 5.754, 6.213], [7.473, 5.492, 11.284], [0.734, 3.874, 10.339], [8.563, 4.352, 5.381], [6.147, 6.345, 10.843], [5.712, 1.647, 7.765], [4.303, 8.157, 10.033], [5.797, 2.002, 6.194], [9.501, 9.464, 12.301], [2.737, 7.598, 7.995], [9.898, 2.016, 5.686], [8.379, 3.001, 20.859], [9.853, 10.0, 22.244], [3.868, 1.986, 15.397], [9.855, 3.0, 22.244], [2.015, 8.25, 21.14], [7.228, 8.268, 19.034], [0.649, 4.748, 22.611], [3.129, 6.5, 20.856], [5.054, 0.849, 17.473], [5.85, 6.502, 20.662], [8.708, 1.251, 22.672], [3.456, 4.75, 22.67], [8.377, 6.503, 20.86], [7.355, 6.567, 16.69], [6.152, 2.913, 18.465], [3.132, 8.091, 17.297], [0.648, 8.251, 22.614], [2.638, 7.838, 15.373], [5.848, 10.0, 20.663], [6.324, 9.983, 18.415], [6.827, 4.75, 18.875], [0.247, 6.358, 18.55], [0.602, 2.999, 20.656], [5.897, 1.25, 22.619], [3.131, 3.0, 20.855], [8.708, 8.252, 22.672], [4.602, 2.999, 22.246], [2.76, 4.86, 15.547], [7.266, 1.251, 21.148], [3.455, 1.251, 22.669], [1.722, 4.713, 19.074], [10.107, 6.194, 16.376], [7.267, 4.751, 21.146], [10.238, 9.978, 16.508], [6.209, 6.657, 18.301], [0.621, 9.926, 18.419], [0.6, 9.999, 20.657], [4.347, 6.162, 17.752], [0.6, 6.501, 20.657], [8.709, 4.753, 22.671], [9.042, 1.067, 16.502], [7.264, 8.252, 21.149], [2.018, 4.748, 21.14], [1.928, 8.285, 18.999], [10.031, 7.585, 12.391], [3.095, 1.424, 17.348], [9.675, 4.713, 18.608], [4.6, 10.0, 22.247], [1.823, 6.434, 17.248], [4.231, 3.182, 18.103], [1.81, 2.976, 17.137], [1.362, 6.409, 15.126], [2.017, 1.25, 21.14], [9.853, 6.501, 22.243], [9.9, 8.175, 18.296], [5.897, 4.749, 22.616], [1.891, 1.235, 19.023], [4.6, 6.499, 22.246], [5.852, 2.999, 20.662], [2.998, 4.686, 17.54], [9.88, 1.086, 18.494], [7.449, 10.254, 16.725], [3.455, 8.25, 22.668], [5.025, 8.569, 17.775], [0.648, 1.251, 22.611], [7.106, 1.27, 19.084], [9.22, 1.42, 14.545], [9.714, 2.923, 16.803], [0.286, 2.968, 18.525], [3.128, 10.0, 20.856], [8.377, 10.001, 20.859], [5.896, 8.25, 22.621], [2.867, 3.435, 14.183], [1.283, 7.265, 11.594], [1.162, 2.507, 14.335], [2.389, 10.037, 17.158], [10.329, 7.559, 14.308], [8.984, 8.143, 16.271], [7.013, 2.662, 16.613], [6.058, 10.161, 14.313], [9.484, 4.026, 14.205], [5.842, 1.307, 15.422], [8.595, 4.578, 16.097]]}, "structure_after_r2SCAN": {"cell_angstrom": [10.5, 10.5, 28.0], "elements": "O O O Si O Si Si Si Si O O O Si O O Si O O Si O Si O O Si O Si O Si O Si O O O O O Si O O Si O Si O O O O O O Si O O O O O O O Si O Si Si Si Si O Si O O O O O Si O O O O Hf O Hf Hf O O O O O O O O O Hf Hf O O O Hf O Hf O O O O Hf O Hf O O O Hf O Hf Hf O O O O Hf Hf Hf O Hf Hf O Hf O O O Hf Hf Hf O O O Hf O Hf O O O O O O O O Hf O O O Zr O O O O Dy O O O Zr Dy", "tags": "10100111100101111100001100001000111111010101001000010001111010110101010022122122122221112121112222212211211121221221111211112212122111212111122211111111111", "positions_angstrom": [[2.855, 5.394, 10.28], [8.64, 5.703, 7.608], [2.25, 9.778, 9.214], [5.654, 4.928, 6.798], [6.681, 10.021, 8.907], [5.334, 0.3, 8.574], [2.659, 6.185, 11.701], [5.208, 7.44, 11.183], [1.658, 4.825, 9.341], [6.353, 4.644, 8.244], [8.553, 8.902, 7.49], [2.048, 5.479, 13.037], [1.719, 0.686, 8.589], [4.739, 3.674, 13.35], [8.921, 6.306, 11.959], [10.57, 2.276, 13.927], [4.443, 9.651, 7.844], [10.739, 2.149, 12.275], [2.967, 1.622, 6.02], [2.766, 3.223, 5.709], [8.082, 9.222, 8.987], [2.188, 3.916, 8.078], [8.074, 8.297, 10.319], [1.319, 2.454, 11.117], [8.873, 7.211, 5.461], [7.969, 4.474, 8.455], [9.904, 9.843, 5.449], [2.728, 4.519, 6.662], [6.941, 2.329, 13.63], [0.227, 0.651, 5.99], [0.451, 7.987, 6.83], [4.494, 1.259, 5.526], [7.103, 4.56, 12.381], [9.102, 10.323, 9.76], [8.264, 4.655, 10.014], [3.45, 8.77, 8.793], [1.223, 1.484, 9.861], [7.441, -0.001, 11.862], [8.563, 2.838, 6.067], [2.929, 2.225, 11.652], [8.208, 5.837, 6.037], [4.486, 0.782, 9.88], [2.876, 1.287, 7.614], [5.634, 2.66, 11.222], [8.455, 3.114, 7.681], [5.592, 3.574, 5.933], [4.146, 6.648, 12.097], [9.53, 8.482, 6.276], [0.432, 0.506, 7.605], [6.58, 5.996, 5.99], [1.726, 0.815, 5.328], [5.779, 8.566, 12.175], [4.114, 5.325, 6.924], [0.811, 6.047, 8.616], [7.326, 1.817, 5.652], [8.654, 9.662, 11.186], [4.819, 0.536, 12.476], [4.424, 1.579, 11.264], [6.122, 10.027, 12.699], [1.43, 6.865, 7.364], [6.125, 3.337, 12.634], [1.761, 5.754, 6.213], [7.68, 5.553, 11.254], [0.908, 3.892, 10.445], [8.563, 4.352, 5.381], [6.392, 6.425, 10.746], [5.712, 1.647, 7.765], [4.392, 8.139, 9.961], [5.797, 2.002, 6.194], [9.748, 9.201, 12.251], [2.737, 7.598, 7.995], [9.898, 2.016, 5.686], [9.618, 2.559, 20.747], [11.091, 9.558, 22.132], [4.921, 1.585, 15.386], [11.093, 2.558, 22.132], [3.254, 7.808, 21.029], [8.354, 7.823, 18.924], [1.887, 4.306, 22.5], [4.367, 6.058, 20.744], [6.24, 0.52, 17.45], [7.088, 6.06, 20.55], [9.946, 0.81, 22.56], [4.695, 4.308, 22.558], [9.616, 6.062, 20.748], [8.356, 6.207, 16.697], [7.178, 2.466, 18.405], [4.208, 7.655, 17.101], [1.886, 7.809, 22.502], [3.499, 7.487, 15.231], [7.087, 9.559, 20.551], [7.406, 9.544, 18.358], [7.948, 4.318, 18.725], [1.42, 5.997, 18.482], [1.84, 2.558, 20.544], [7.135, 0.808, 22.507], [4.369, 2.559, 20.744], [9.946, 7.811, 22.561], [5.841, 2.557, 22.134], [3.246, 4.413, 15.342], [8.504, 0.81, 21.036], [4.694, 0.809, 22.557], [2.939, 4.242, 18.909], [11.106, 5.882, 16.438], [8.506, 4.309, 21.034], [11.298, 9.658, 16.483], [7.196, 6.242, 18.249], [1.794, 9.522, 18.337], [1.838, 9.557, 20.545], [5.436, 5.722, 17.394], [1.838, 6.059, 20.545], [9.947, 4.311, 22.56], [10.038, 0.65, 16.65], [8.502, 7.81, 21.037], [3.256, 4.307, 21.029], [3.12, 7.846, 18.885], [10.457, 7.396, 12.481], [4.292, 0.972, 17.291], [10.867, 4.311, 18.588], [5.838, 9.558, 22.135], [2.916, 6.04, 17.148], [5.286, 2.844, 17.988], [2.922, 2.455, 16.886], [2.116, 6.138, 14.987], [3.255, 0.809, 21.028], [11.092, 6.059, 22.132], [11.076, 7.821, 18.322], [7.136, 4.308, 22.504], [3.097, 0.848, 18.937], [5.839, 6.057, 22.134], [7.09, 2.558, 20.55], [4.032, 4.289, 17.243], [11.069, 0.671, 18.536], [8.545, 9.712, 16.699], [4.694, 7.808, 22.556], [6.058, 8.138, 17.808], [1.886, 0.809, 22.5], [8.312, 0.844, 18.942], [9.592, 1.136, 14.668], [10.769, 2.486, 16.841], [1.478, 2.546, 18.429], [4.366, 9.559, 20.745], [9.615, 9.56, 20.748], [7.134, 7.808, 22.509], [3.452, 2.639, 14.423], [1.588, 7.378, 11.39], [1.628, 1.931, 14.343], [3.521, 9.623, 17.06], [10.942, 7.389, 14.381], [9.93, 7.805, 16.382], [8.032, 2.408, 16.581], [6.521, 9.986, 14.26], [10.112, 3.734, 14.435], [7.024, 1.195, 15.182], [9.568, 4.251, 16.458]]}, "notes_on_the_results": {"known_limit": "Where our DFT code holds a lanthanide's 4f shell in the core, it uses pslibrary's PAW files with an added f projector. That projector was set by agreement with VASP, so a repeat in VASP isn't wholly independent. "}, "run_times": ["melt and quench of 2 cells with the learned potential PET-MAD, 64 runs (155 atoms): 1,913 to 5,503 s each on 4 vCPUs (AMD EPYC, Intel Xeon).", "r²SCAN relaxation in our DFT code, 128 runs (155 atoms): 96 to 713 s each on 16 vCPUs (AMD EPYC, Intel Xeon).", "HSE06 single point in our DFT code, 4 runs (155 atoms): 552 to 812 s each on 16 vCPUs (AMD EPYC)."]}